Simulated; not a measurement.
{"formula": "MnPt2O6", "space_group": "P-31m", "property": "Bader charges", "method": {"name": "r²SCAN, with Bader's analysis of the density", "program": "our DFT code", "known_error": "In our tests on over 100 crystals, our DFT code's and VASP's mean charges of an element differed by 0.01 e in the median, and by about 0.3 e at most, in perchlorates, where our DFT code's match a calculation with all the electrons."}, "notes": ["A Bader charge is not an oxidation state: in a salt it's usually smaller, and in an alloy it also counts how the atoms share the space.", "Our own script averages the atoms' charges, and gives any maximum of the density on a bond between two like atoms of a non-metal or metalloid to those atoms.", "The values leave out spin–orbit coupling.", "The remaining notes are on the crystal's structure and ground state.", "r²SCAN can choose the wrong magnetic order, or give one to a crystal that really has none."], "caution": "The crystal's structure or ground state is in some doubt; see the notes after the results.", "values": {"mean_charges_e": {"Mn": 1.97, "Pt": 1.7, "O": -0.9}, "mean_basin_volumes_Å3": {"Mn": 7.3, "Pt": 11.8, "O": 10.0}}, "structure": {"cell": {"a": 5.068, "c": 4.08}, "sites": [["Mn", "1a", 0, 0, 0], ["Pt", "2d", "1/3", "2/3", 0.5], ["O", "6k", 0.3317, 0, 0.24]], "relaxed_in": "r²SCAN", "starting_structure": "a calculated one from the Alexandria database"}, "ground_state": {"method": "r²SCAN", "program": "our DFT code", "energy_above_hull_meV_per_atom": 150, "magnetic_order": "antiferromagnetic"}, "notes_on_the_results": {"notes": ["The remaining notes are on the crystal's structure and ground state.", "A non-collinear magnetic order, of which none was calculated, is likely to be lower.", "Without a U, the gap in r²SCAN of a compound with moments on an open d shell can be several times too narrow."]}, "run_times": {"this_property": ["Our DFT code, r²SCAN single point with Bader charges (18 atoms, 324 k-points, spin-polarised): 27 s on 16 vCPUs (AMD EPYC)."]}}